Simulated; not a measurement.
{"formula": "Sr3PdIrO6", "space_group": "C2/c", "property": "altermagnetism and spin splitting", "method": {"name": "r²SCAN", "program": "dft", "known_error": "Its classing of a given order agreed with a second analysis for all 137 antiferromagnets in our tests, and r²SCAN overstated the largest splitting by 40% in the one metal that we set against photoemission (Yang et al., arXiv:2405.12575)."}, "notes": ["These values belong to the calculated collinear order, which may well not be the real one, and another order would have others.", "A mean splitting is over a k-mesh with points where symmetry allows no splitting, which in our tests made it typically 5% too low, and can hide most of a small one.", "The remaining notes are on the crystal's structure and ground state.", "The ground state's two gaps alone don't show whether spin–orbit coupling has inverted the bands.", "The magnetic orders were compared without spin–orbit coupling, which is strong on Ir, and can change which is lowest.", "r²SCAN can choose the wrong magnetic order, or give one to a crystal that really has none."], "caution": "The crystal's structure or ground state is in some doubt; see the notes after the results.", "values": {"is_altermagnet": true, "largest_spin_moment_within_a_sphere_μB": 0.45, "wave_type": "d", "mean_splitting_in_the_top_1_eV_of_filled_states_eV": 0.021, "mean_splitting_in_the_bottom_1_eV_of_empty_states_eV": 0.009, "largest_splitting_in_those_filled_states_eV": 0.109, "is_clearly_below_other_sorts_of_order": false, "best_other_order_less_best_altermagnet_meV_per_magnetic_atom": 0.3}, "structure": {"cell": {"a": 9.442, "b": 9.793, "c": 6.757, "beta": 90.35}, "sites": [["Sr", "4e", 0, 0.5978, 0.25], ["Sr", "8f", 0.1843, 0.0763, 0.6249], ["Pd", "4e", 0, 0.1804, 0.25], ["Ir", "4c", 0.25, 0.25, 0], ["O", "8f", 0.0564, 0.1652, 0.9584], ["O", "8f", 0.153, 0.4269, 0.0658], ["O", "8f", 0.2163, 0.1801, 0.2812]], "relaxed_in": "r²SCAN", "starting_structure": "a guess, made by putting other elements into another crystal's structure, and relaxing or resizing it with learned potentials"}, "ground_state": {"method": "r²SCAN", "program": "dft", "energy_above_hull_meV_per_atom": 7, "magnetic_order": "antiferromagnetic"}, "notes_on_the_results": {"notes": ["In the calculated order, spins are opposed in all of the Ir–Ir pairs at 5.79 Å and in all at 5.82 Å. The real crystal's pattern can be another.", "It is an altermagnet, of d-wave type. No translation or inversion takes one spin's atoms to the other's, but a twofold rotation does. So the two spins' bands are split, with a sign that changes across two surfaces through Γ. Of the orders that were searched, the best that isn't an altermagnet lies within 1 meV per Ir of it, which is too close to rank. That compares the best order of each sort on the structure and k-points of the search's rougher runs, and so leaves out what each gains by relaxing. An order that alternates from cell to cell is no altermagnet. For each of the 5 distinct ways to double the cell, the one that is most like this order was also run, with no atom moved from this order's own relaxed structure. The lowest of those, which alternates across the (1 1 −1) planes, lies within 1 meV per Ir of it, which is too close to rank. The energy that is given for the best other order counts the lowest of the doubled cells too.", "The splittings leave out spin–orbit coupling, and are between each band and the same band of the other spin at its k-point. The largest splitting found in the top 1 eV of the filled states is 0.11 eV, between −0.86 and −0.75 eV from the valence top, at the zone-boundary point k = (0.5, 0.5, −0.5). Bands are paired in order of energy, which understates a splitting where they cross. Here k is in the reciprocal axes of the conventional cell. Spin–orbit coupling can quench or turn the moments of Ir, so the real order is unsure.", "The remaining notes are on the crystal's structure and ground state.", "Without a U, the gap in r²SCAN of a compound with moments on an open d shell can be several times too narrow."]}, "run_times": {"this_property": ["r²SCAN single point, 6 runs (spin-polarised): from 31 s (22 atoms, 96 k-points) to 1.8 min (44 atoms, 48 k-points) on 16 vCPUs (AMD EPYC), summing to 6.5 min."]}}